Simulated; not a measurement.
{"formula": "RbGdZnS3", "space_group": "Cmcm", "property": "orbital make-up of the electronic states", "method": {"name": "r²SCAN+rVV10, with Löwdin's projections of the states", "program": "our DFT code", "known_error": "In our tests on 61 crystals, our DFT code and VASP agreed within 0.05 eV on a centre and 1 point on a share nine times in ten, but another choice of orbitals often changes a share by 10 to 60% of itself, and typically moves a centre by 0.1 eV, or by 0.3 for an early metal's d and 0.7 for a metal's p."}, "notes": ["Our DFT code projects the states on free atoms' orbitals, made orthogonal by Löwdin's method, and our own script averages over energy, so counts and shares are approximate.", "A shell's centre is the mean energy of the middle 80% of its filled states, over all its element's atoms, and its marks are the means around their 10% and 90% points. Its count includes its share of the bonds, so a formally empty shell has one too.", "In our tests against measurement (in arXiv:1505.05245 and arXiv:2007.11150), r²SCAN put the d states of Zn and Cd 1.6 to 3.2 eV too high.", "r²SCAN puts Gd's filled 4f states about 3 eV too high, and its empty ones too low.", "Energies are from the valence-band top, and states are counted down to −12 eV, or −17 for Rb 4p, Gd 5d, Zn 3d and S 3p. A shell may have gaps between its marks, so its centre is a mean and needn't be a level. Weight in a distant band can pull a mark far out, and the centre too.", "The shares of the highest filled and the lowest empty state are means over any states that are degenerate with them. Those within 0.3 eV can differ, since a flatter band nearby can outweigh that state.", "The rest of the states lies in shells that aren't named, such as most elements' outer s, or in no orbital, as between the atoms. Most metals' empty p shells aren't projected on, so their neighbours' counts and shares take in part of that weight.", "The d shell of Gd is wide enough to take in part of the neighbours' states, so its weight in the filled states can be too high.", "These states are calculated without spin–orbit coupling, which would split Gd 4f and Rb 4p.", "The remaining notes are on the crystal's structure and ground state.", "The gap in r²SCAN+rVV10 is typically 20 to 30% too narrow, by our tests.", "r²SCAN+rVV10 can choose the wrong magnetic order, or give one to a crystal that really has none."], "structure": {"cell": {"a": 4.007, "b": 14.465, "c": 10.604}, "sites": [["Rb", "4c", 0, 0.2593, 0.25], ["Gd", "4a", 0, 0, 0], ["Zn", "4c", 0, 0.5402, 0.25], ["S", "4c", 0, 0.9439, 0.25], ["S", "8f", 0, 0.3774, 0.5647]], "relaxed_in": "r²SCAN+rVV10", "starting_structure": "a calculated one from the Alexandria database"}, "values": {"filled_shells": {"Rb 4p": {"electrons_per_atom": 6.0, "centre_eV": -9.93, "lower_mark_eV": -10.1, "upper_mark_eV": -9.8}, "Gd 5d": {"electrons_per_atom": 1.9, "centre_eV": null, "lower_mark_eV": null, "upper_mark_eV": -1.1}, "Gd 4f": {"electrons_per_atom": 7.1, "centre_eV": -3.77, "lower_mark_eV": -3.9, "upper_mark_eV": -3.7}, "Zn 3d": {"electrons_per_atom": 10.0, "centre_eV": -6.08, "lower_mark_eV": -6.2, "upper_mark_eV": -5.7}, "S 3p": {"electrons_per_atom": 5.0, "centre_eV": -1.64, "lower_mark_eV": -3.7, "upper_mark_eV": -0.4}}, "shares_within_0.3_eV_of_the_valence_band_top_percent": {"S 3p": 92, "Gd 4f": 3, "Zn 3d": 2, "Gd 5d": 1, "the rest": 3}, "shares_within_0.3_eV_of_the_conduction_band_bottom_percent": {"Gd 4f": 85, "Gd 5d": 9, "S 3p": 2, "the rest": 4}, "shares_of_the_highest_filled_state_percent": {"S 3p": 92, "Gd 4f": 4, "Zn 3d": 2, "the rest": 2}, "shares_of_the_lowest_empty_state_percent": {"Gd 5d": 68, "S 3p": 9, "the rest": 23}}, "ground_state": {"method": "r²SCAN+rVV10", "program": "our DFT code", "energy_above_hull_meV_per_atom": 10, "magnetic_order": "antiferromagnetic"}, "notes_on_the_results": {"notes": ["Part of Gd 5d lies far down, among the s bands, which pull its lower mark down to −11.6 eV, and can pull its centre too, which comes out at −3.35 eV, so neither is given as a value.", "The highest energy at which Rb 4p holds most of the states is −9.77 eV, and the next band begins 3.50 eV above that."]}, "run_times": {"this_property": ["Our DFT code, r²SCAN+rVV10 single point with density of states (24 atoms, 48 k-points, 336-point k-mesh for the density of states, spin-polarised): 2.9 min on 16 vCPUs (Intel Xeon)."]}}